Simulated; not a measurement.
{"formula": "Ni3Pd2Pt", "space_group": "P-1", "property": "band gap", "method": {"name": "HSE06, without phonons or spin–orbit coupling", "program": "dft", "known_error": "In our tests HSE06 closed several narrow gaps, of up to 0.3 eV, and an optical one of 0.75 eV. A zero can also be false where the real crystal has a lower symmetry."}, "notes": ["The remaining notes are on the crystal's structure and ground state.", "r²SCAN can give a metal moments that are too large, or that the real one lacks, and can choose the wrong order."], "values": {"band_gap_eV": 0.0}, "structure": {"cell": {"a": 4.617, "b": 5.228, "c": 6.491, "alpha": 91.54, "beta": 91.46, "gamma": 91.65}, "sites": [["Ni", "2i", 0.0703, 0.37, 0.3349], ["Ni", "2i", 0.2326, 0.6279, 0.999], ["Ni", "2i", 0.4084, 0.883, 0.6679], ["Pd", "2i", 0.2587, 0.1395, 0.0117], ["Pd", "2i", 0.4194, 0.3947, 0.6752], ["Pt", "2i", 0.0944, 0.8694, 0.3388]], "relaxed_in": "r²SCAN", "starting_structure": "a calculated one from the Alexandria database"}, "ground_state": {"method": "r²SCAN", "program": "dft", "energy_above_hull_meV_per_atom": 47, "band_gap_eV": 0.0, "band_gap_with_spin_orbit_eV": 0.0, "magnetic_order": "ferromagnetic"}, "notes_on_the_results": {"notes": ["Neither spin has a gap at the Fermi level in HSE06."]}, "run_times": {"this_property": ["HSE06 single point with band energies (12 atoms, 90 k-points, bands at 18 k-points, spin-polarised): 3.7 min on 16 vCPUs (Intel Xeon).", "HSE06 single point (12 atoms, 90 k-points, spin-polarised): 2.8 min on 16 vCPUs (Intel Xeon).", "Together these used 1.7 vCPU-hours."]}}